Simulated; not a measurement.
{"formula": "Y2Ni4IrAs3", "space_group": "P-4m2", "property": "optical response and colour of a metal", "method": {"name": "r²SCAN", "program": "dft", "known_error": "In our tests on 21 metals, its reflectance near 633 nm missed the measured one by 4 percentage points in the median, but by 19 to 28 in copper, TiN and AuAl₂, and in an earlier test by 38 in VN."}, "notes": ["The spectrum is that of independent particles, without local fields or spin–orbit coupling. The free electrons' damping isn't calculated, but taken as 0.1 eV. The transitions between bands are smeared by 0.1 eV, and their lifetimes, which would smooth peaks and dips, are left out.", "A reflectance is a flat surface's at normal incidence, and the colour is that of its mirror reflection in daylight. They and ε are means over polarisations. The film is free-standing and has that mean ε, and the sunlight is AM1.5G. The sphere is far smaller than the wavelength, and a value for a range is a mean over photon energy.", "The lowest plasmon is taken as the first energy at which ε₁ rises through zero with an ε₂ under 2, or under 5 if that zero is sharp. The strongest peak of energy loss can lie far higher. Over 8 eV ε₁ often grazes zero, so the plasmon can be many eV wide, and another zero could have counted. Its energy hasn't been tested against measurement."], "structure": {"cell": {"a": 3.964, "c": 9.977}, "sites": [["Y", "2g", 0, 0.5, 0.2478], ["Ni", "1a", 0, 0, 0], ["Ni", "1b", 0.5, 0.5, 0], ["Ni", "2g", 0, 0.5, 0.643], ["Ir", "1c", 0.5, 0.5, 0.5], ["As", "1d", 0, 0, 0.5], ["As", "2g", 0, 0.5, 0.8712]], "relaxed_in": "r²SCAN", "starting_structure": "a calculated one from the Alexandria database"}, "values": {"unscreened_plasma_energy_of_free_electrons_eV": 3.36, "least_unscreened_plasma_energy_over_polarisations_eV": 1.4, "polarisation_of_plasmon_and_onset": "across c", "lowest_plasmon_eV": 17.15, "interband_onset_eV": null, "reflectance_percent": {"450 nm": 47, "550 nm": 49, "633 nm": 52, "650 nm": 52}, "permittivity_at_633_nm": {"ε1": -0.26, "ε2": 16}, "interband_ε2": {"0.5 eV": 77, "0.75 eV": 54, "1 eV": 31, "1.25 eV": 21, "1.5 eV": 22, "2 eV": 16, "3 eV": 11, "5 eV": 8.4}, "plasmonic_quality_−ε1/ε2_at_633_nm": 0.02, "colour_CIELAB": {"L*": 76, "a*": 0, "b*": 3, "C*": 3}, "sunlight_absorbed_by_an_opaque_piece_percent": 43, "daylight_through_a_10_nm_film_percent": 29, "width_of_hyperbolic_range_eV": 0.0, "absorption_of_a_small_sphere_in_water_um2_per_um3": {"400 to 700 nm": 19, "700 to 1350 nm": 6.5}, "mean_interband_ε2_from_800_to_2500_nm": 38}, "ground_state": {"method": "r²SCAN", "program": "dft", "energy_above_hull_meV_per_atom": 113, "magnetic_order": "none"}, "notes_on_the_results": {"notes": ["The free electrons' plasma energy is 3.36 eV (4.0 across c and 1.4 along c). The plasmon is given for light polarised across c, where the crystal conducts best. That polarisation's ε₁ first rises through zero at 1.71 eV, but with an ε₂ of 15 that is too damped to count as a plasmon. The lowest zero that is sharp, or has little loss, is the plasmon at 17.15 eV.", "Up to 8 eV, the mean ε₂ of the transitions between bands has a local peak of 8.6 at 6.8 eV. For light polarised across c, the ε₂ of the transitions between bands is already over 1 at 0.3 eV, the lowest energy that is looked at, so no onset is given. A clear window, in which it stays under 1 just above the plasmon, is looked for only where the plasmon lies under 5 eV.", "At 633 nm, by axis, ε is 2.2 + 17i across c and −5.2 + 13i along c. Depending on the polarisation, it reflects 49% across c and 56% along c, a contrast of 7 points.", "The absorption of a small sphere of it in water has no strong, clear peak between 0.5 and 5 eV, but rises to 53 μm² per μm³ by 5 eV. The sphere's plasmon needs ε₁ near −3.5 and a small ε₂.", "From 1.72 eV to 2.20 eV, ε₁ is negative for one polarisation and positive for another, and that is the widest of several such stretches. But to count as hyperbolic it has to be larger in size than ε₂ in both, and no such range is 0.05 eV wide. Within that stretch it comes nearest at 1.88 eV, where ε is 2.7 + 16i across c and −8.1 + 15i along c."]}, "run_times": {"this_property": ["r²SCAN single point with independent-particle optics (10 atoms, 384 k-points, 192-point k-mesh for the optics, 164 bands, k·p interpolation between the k-points): 2.8 min on 4 vCPUs (Intel Xeon)."]}}